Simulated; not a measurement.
{"formula": "La2CoN", "space_group": "Immm", "property": "relaxed structure and formation energy", "method": {"name": "r²SCAN+rVV10", "program": "dft", "known_error": "On layered crystals in our tests, it missed measured formation enthalpies by 0.08 eV per atom and volumes by 1.9% on average. Its competing phases and elements may have used any of our builds. Put on one zero, their energies agreed within 0.13 meV per atom in nine of ten, but about one magnetic run in fifty ended in another state."}, "notes": ["A learned potential took the relaxation's first steps, and DFT finished it. No distortion of lower symmetry was looked for, except any that an order of spins or orbitals brings, so the crystal may be unstable against one.", "The hull is built from a list of measured and predicted phases of these elements, in the same method. Most of those were relaxed by a learned potential and then loosely by DFT, which in a few left the potential's cell as it was.", "In our tests the cohesive energies of 22 transition metals missed by 0.4 eV per atom on average, and a compound carries its elements' errors in proportion.", "The states at the Fermi level are averaged over about 0.1 eV.", "Our list of phases has no other structure of this formula, so none was compared.", "A non-collinear magnetic order, of which none was calculated, may be lower.", "r²SCAN+rVV10 can give a metal moments that are too large, or that the real one lacks, and can choose the wrong order.", "r²SCAN puts the magnetic metals Cr, Fe and Co too low in energy beside many of their compounds, so this crystal's energy above the hull may be too high."], "caution": "Some of these results are doubtful; see the notes after them.", "structure": {"cell": {"a": 3.654, "b": 3.71, "c": 14.1}, "sites": [["La", "4i", 0, 0, 0.3789], ["Co", "2a", 0, 0, 0], ["N", "2b", 0, 0.5, 0.5]], "relaxed_in": "r²SCAN+rVV10", "before_relaxation": {"source": "a calculated one from the Alexandria database", "space_group": "Immm", "cell": {"a": 3.629, "b": 3.743, "c": 14.037}, "sites": [["La", "4i", 0, 0, 0.3783], ["Co", "2a", 0, 0, 0], ["N", "2b", 0, 0.5, 0.5]]}}, "values": {"formation_energy_eV_per_atom": -0.691, "energy_above_hull_meV_per_atom": 137, "cohesive_energy_eV_per_atom": 5.25, "band_gap_eV": 0.0, "states_at_fermi_level_per_eV_per_atom": 0.51, "unenhanced_sommerfeld_coefficient_mJ_per_K2_per_mol_of_atoms": 1.2, "density_g_per_cm3": 6.09, "volume_Å3_per_atom": 23.9, "magnetic_order": "antiferromagnetic", "kind_of_order_is_decided_in_this_method": true, "net_moment_μB_per_formula_unit": 0.0, "dimensions_of_bonding": 2, "is_polar": false, "nearest_neighbours_Å": {"Co–N": 1.83, "La–N": 2.52}, "neighbours": {"La": "2 N at 2.52 Å (95° apart), 4 Co at 3.11 Å and 5 La (1 at 3.42, 2 at 3.65 and 2 at 3.71 Å)", "Co": "2 N at 1.83 Å (180° apart) and 8 La at 3.11 Å", "N": "2 Co at 1.83 Å (180° apart) and 4 La at 2.52 Å [NCo₂La₄ octahedron, angles 85 to 95°]"}, "shortest_distances_of_other_pairs_Å": {"Co–Co": 3.65}, "lowest_mixture_of_other_formulas": [{"formula": "La6N5", "space_group": "C2/m", "share_of_atoms": 0.55, "formation_energy_eV_per_atom": -1.466, "structure_is_from": "Alexandria"}, {"formula": "LaCo", "space_group": "P6_3/mmc", "share_of_atoms": 0.4, "formation_energy_eV_per_atom": -0.054, "structure_is_from": "our own calculations"}, {"formula": "Co", "share_of_atoms": 0.05}], "energy_above_that_mixture_meV_per_atom": 137}, "notes_on_the_results": {"notes": ["The strongest bonds, judged by their lengths, form layers, and the shortest contact between those is La–La at 4.47 Å.", "The formation energy is relative to double hcp La, ferromagnetic fcc Co (lower in r²SCAN+rVV10 than its usual form) and N₂ molecules.", "In its magnetic order, a distortion strains the crystal by up to 0.5% and shifts atoms by up to 0.01 Å, which is averaged out in the structure that is given."]}, "run_times": {"relaxation_and_ground_state": ["The learned potential PET-OMat, first guess at the structure, which DFT may not use (4 atoms): 8 s on 4 vCPUs (Intel Xeon).", "r²SCAN+rVV10 single point, 4 runs (4 atoms): from 12 s (512 k-points, light settings) to 27 s (576 k-points, spin-polarised, light settings) on 4 vCPUs (Intel Xeon), summing to 73 s.", "r²SCAN+rVV10 single point, 7 runs (8 atoms, spin-polarised): from 5 s (256 k-points, light settings) to 48 s (525 k-points) on 16 vCPUs, summing to 2.1 min.", "r²SCAN+rVV10 relaxation, 3 runs (spin-polarised): from 21 s (4 atoms, 392 k-points, 6 steps) to 70 s (4 atoms, 2,352 k-points, 5 steps) on 16 vCPUs (Intel Xeon), summing to 1.9 min.", "r²SCAN+rVV10 single point with band energies (8 atoms, 525 k-points, bands at 386 k-points, spin-polarised): 21 s on 16 vCPUs (AMD EPYC).", "Together these used 76 vCPU-minutes."]}}